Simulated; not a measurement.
{"formula": "LiAcNI", "space_group": "R3m", "property": "orbital make-up of the electronic states", "method": {"name": "r²SCAN+rVV10, with Löwdin's projections of the states", "program": "our DFT code", "known_error": "In our tests on 61 crystals, our DFT code and VASP agreed within 0.05 eV on a centre and 1 point on a share nine times in ten, but another choice of orbitals often changes a share by 10 to 60% of itself, and typically moves a centre by 0.1 eV, or by 0.3 for an early metal's d and 0.7 for a metal's p."}, "notes": ["Our DFT code projects the states on free atoms' orbitals, made orthogonal by Löwdin's method, and our own script averages over energy, so counts and shares are approximate.", "A shell's centre is the mean energy of the middle 80% of its filled states, over all its element's atoms, and its marks are the means around their 10% and 90% points. Its count includes its share of the bonds, so a formally empty shell has one too.", "What a shell has below the lowest energy that is counted, as in the 2s bands of N, O and F, is left out, so its count can be short.", "Energies are from the valence-band top, and states are counted down to −12 eV. A shell may have gaps between its marks, so its centre is a mean and needn't be a level. Weight in a distant band can pull a mark far out, and the centre too.", "The shares of the highest filled and the lowest empty state are means over any states that are degenerate with them. Those within 0.3 eV can differ, since a flatter band nearby can outweigh that state.", "The d shell of Ac is wide enough to take in part of the neighbours' states, so its weight in the filled states can be too high.", "The f shell of Ac is empty in the free atom, so its count is mixed in from other states, and its weight in the filled states depends much on the projection.", "r²SCAN puts the empty f levels of Ac too low, so their share of the lowest empty states can be too high.", "These states are calculated without spin–orbit coupling, which would split I 5p.", "The remaining notes are on the crystal's structure and ground state.", "The gap in r²SCAN+rVV10 is typically 20 to 30% too narrow, by our tests.", "With spin–orbit coupling a gap in r²SCAN+rVV10 is usually too narrow, so it needn't be nearer the real one than the gap without."], "caution": "Some of these results are doubtful; see the notes after them.", "structure": {"cell": {"a": 4.092, "c": 20.83}, "sites": [["Li", "3a", 0, 0, 0], ["Ac", "3a", 0, 0, 0.4575], ["N", "3a", 0, 0, 0.0904], ["I", "3a", 0, 0, 0.2635]], "relaxed_in": "r²SCAN+rVV10", "starting_structure": "a calculated one from the Alexandria database"}, "values": {"filled_shells": {"Ac 6d": {"electrons_per_atom": 1.7, "centre_eV": -1.94, "lower_mark_eV": -8.0, "upper_mark_eV": -0.3}, "Ac 5f": {"electrons_per_atom": 0.4, "centre_eV": -1.78, "lower_mark_eV": -8.3, "upper_mark_eV": -0.3}, "N 2p": {"electrons_per_atom": 4.0, "centre_eV": -0.87, "lower_mark_eV": -1.6, "upper_mark_eV": -0.2}, "I 5p": {"electrons_per_atom": 5.4, "centre_eV": -3.3, "lower_mark_eV": -4.3, "upper_mark_eV": -2.0}}, "shares_within_0.3_eV_of_the_valence_band_top_percent": {"N 2p": 69, "Ac 6d": 16, "Ac 5f": 5, "I 5p": 3, "the rest": 7}, "shares_within_0.3_eV_of_the_conduction_band_bottom_percent": {"Ac 5f": 17, "I 5p": 2, "N 2p": 2, "Ac 6d": 1, "the rest": 79}, "shares_of_the_highest_filled_state_percent": {"N 2p": 74, "Ac 6d": 8, "Ac 5f": 6, "I 5p": 4, "the rest": 8}, "shares_of_the_lowest_empty_state_percent": {"Ac 5f": 17, "Ac 6d": 1, "the rest": 82}}, "ground_state": {"method": "r²SCAN+rVV10", "program": "our DFT code", "energy_above_hull_meV_per_atom": 26, "magnetic_order": "none"}, "notes_on_the_results": {"notes": ["The rest of the states lies in shells that aren't named, such as most elements' outer s, or in no orbital, as between the atoms. At the conduction-band bottom it is so large that the named shells are a poor description. Most metals' empty p shells aren't projected on, so their neighbours' counts and shares take in part of that weight."]}, "run_times": {"this_property": ["Our DFT code, r²SCAN+rVV10 single point with density of states (4 atoms, 7×7×7 k-mesh, 16×16×16 k-mesh for the density of states): 32 s on 16 vCPUs (Intel Xeon)."]}}